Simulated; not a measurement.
{"formula": "BiCrO4F", "space_group": "C2/m", "property": "band gap under pressure", "method": {"name": "r²SCAN, from cells of slightly less and more volume with the shape and atoms relaxed, at 0 K", "program": "dft", "known_error": "In our tests of r²SCAN on nine mostly stiff crystals without moments, the gap's dE/d ln V was on average 1.0 eV from the measured one and its dE/dP 7 meV per GPa, though a soft crystal's error per GPa can be many times that."}, "notes": ["The slopes leave out spin–orbit coupling, which can change them."], "caution": "Some of these results are doubtful; see the notes after them.", "values": {"gap_slope_with_pressure_meV_per_GPa": -88.3, "gap_slope_with_log_volume_eV": 4.69, "least_direct_gap_slope_with_log_volume_eV": 3.89, "hydrostatic_bulk_modulus_GPa": 53.0}, "structure": {"cell": {"a": 9.503, "b": 7.255, "c": 6.776, "beta": 106.58}, "sites": [["Bi", "4i", 0.2037, 0, 0.1262], ["Cr", "4i", 0.3495, 0, 0.7166], ["O", "4i", 0.2476, 0, 0.4778], ["O", "4i", 0.4801, 0, 0.2741], ["O", "8j", 0.1885, 0.3193, 0.1558], ["F", "4i", 0.0143, 0, 0.8213]], "relaxed_in": "r²SCAN", "starting_structure": "a calculated one from the Alexandria database"}, "ground_state": {"method": "r²SCAN", "program": "dft", "energy_above_hull_meV_per_atom": 0, "band_gap_eV": 2.46, "band_gap_with_spin_orbit_eV": 2.39, "magnetic_order": "none"}, "notes_on_the_results": {"notes": ["With 2% less and more volume (steps of 0.02 in ln V), and the shape and atoms relaxed, the pressure changes by +1.13 and −0.99 GPa, which is a bulk modulus of 53.0 GPa. Each 1% of volume changes a by 0.56%, b by 0.19% and c by 0.33%, and the angles too.", "The r²SCAN gap changes by −94 meV when squeezed and by +93 meV when stretched, so dE/d ln V is 4.69 eV and dE/dP is −88.3 meV per GPa.", "The least direct gap changes by −80 meV when squeezed and by +76 meV when stretched, so its dE/d ln V is 3.89 eV and its dE/dP is −73.4 meV per GPa.", "Its elastic constants didn't settle whether the structure is mechanically stable, and these results are for it with its symmetry kept.", "The remaining notes are on the crystal's structure and ground state.", "Without spin–orbit coupling, a wide gap in r²SCAN of an oxide of Bi is typically within about 10% of the measured edge of absorption."]}, "run_times": {"this_property": ["r²SCAN relaxation in a fixed cell, 7 runs (14 atoms, 192 k-points): from 18 s (4 steps) to 42 s (7 steps) on 16 vCPUs (AMD EPYC), summing to 3.5 min.", "r²SCAN single point with band energies, 2 runs (14 atoms, 48 k-points, bands at 57 k-points): 21 to 22 s each on 4 vCPUs (AMD EPYC).", "r²SCAN single point with band energies (14 atoms, 48 k-points, bands at 57 k-points): 7 s on 16 vCPUs (AMD EPYC).", "Together these used 61 vCPU-minutes."]}}